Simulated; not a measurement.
{"formula": "CaAlF5", "space_group": "C2/c", "property": "point defect", "of": {"defect": "F vacancy", "site": ["F", "8f", 0.2219, 0.0188, 0.6139]}, "method": {"name": "r²SCAN supercell at one k-point, searched from several starting structures in PBEsol, corrected for its size, and set against HSE06's band edges", "program": "VASP 6.6.1, with our DFT code for the band edges and the permittivity, and pydefect 0.10.1 for the correction", "known_error": "Seven anion vacancies' levels were 0.6 eV from measured ones on average; formation energies were 0.5 eV off for Schottky and Frenkel pairs, nearly all in halides, and a like calculation of neutral oxygen vacancies was 0.8 eV off."}, "notes": ["The remaining notes are on the crystal's structure and ground state.", "The gap of a halide in r²SCAN is typically 25 to 35% too narrow, by our tests."], "caution": "Some of these results are doubtful; see the notes after them.", "values": {"host_band_gap_eV": 9.63, "stable_charges": [1, 0, -1], "transition_levels": [{"charges": "+1/0", "above_valence_band_eV": 7.13, "below_conduction_band_eV": 2.5}, {"charges": "0/-1", "above_valence_band_eV": 8.16, "below_conduction_band_eV": 1.48}], "formation_energy_with_fermi_level_at_valence_band_top_eV": {"+1": -5.27, "0": 1.86, "-1": 10.01}, "formation_energy_with_fermi_level_in_mid_gap_eV": -0.46, "growth_for_these_energies": {"favours_the_defect": "most", "chemical_potentials_from_elements_at_0_K_eV": {"F": -5.16}, "in_equilibrium_with": ["the phases into which the crystal would decompose, in its place", "elemental Al", "solid AlF₃ from the Materials Project"]}, "opposite_growth": {"chemical_potentials_from_elements_at_0_K_eV": {"F": -1.09}, "in_equilibrium_with": ["the phases into which the crystal would decompose, in its place", "F₂ gas at 1000 K and 1 bar"], "adds_to_formation_energy_eV": 4.07}, "unpaired_electrons": {"+1": 0, "0": 1, "-1": 0}, "capture_of_a_carrier": {"charge_before": 0, "captures": "hole", "zero_phonon_line_eV": 7.13, "relaxation_energy_eV": 2.55, "mean_phonon_energy_meV": 53, "huang_rhys_factor": 48.7, "classical_barrier_to_nonradiative_capture_eV": 2.05, "emission_peak_if_radiative_eV": 4.57, "emission_width_at_300_K_eV": 0.98}}, "structure": {"cell": {"a": 8.722, "b": 6.311, "c": 7.324, "beta": 114.95}, "sites": [["Ca", "4e", 0, 0.4553, 0.25], ["Al", "4a", 0, 0, 0], ["F", "4e", 0, 0.0598, 0.25], ["F", "8f", 0.0123, 0.2836, 0.9725], ["F", "8f", 0.2219, 0.0188, 0.6139]], "relaxed_in": "r²SCAN", "starting_structure": "a measured one from the Crystallography Open Database"}, "ground_state": {"method": "r²SCAN", "program": "our DFT code", "energy_above_hull_meV_per_atom": 5, "magnetic_order": "none"}, "notes_on_the_results": {"notes": ["Charges from +1 to −1 were calculated, in a supercell of 70 atoms whose images lie 9.7 Å apart. There, at one mean-value k-point, away from Γ, VASP relaxed seven defect structures with PBEsol, and then, with r²SCAN, the best at each charge that the defect held. A relaxation stops, often at its first step in the second functional, once it is predicted to gain under 4 meV more in the first or 8 meV in the second, and that gain is counted. One that runs out of steps may have up to 50 meV left. The size correction (after Kumagai and Oba) uses a static permittivity of 4.4 to 6.6 by axis. Of three sites it is on the one that is lowest at a charge of +1, by 0.39 and 0.55 eV in PBEsol. Its other charges were started only there, and on another site its levels may differ.", "Aligned by the mean electrostatic potential, HSE06's valence-band top lies 1.11 eV below r²SCAN's, and its conduction-band bottom 0.31 eV above r²SCAN's, whose gap is 8.21 eV with the supercell's settings. Unless it is said below, a deep level stays put while those edges move, so its depth changes by that edge's shift.", "At a charge of +1, its nearest Al (at first 1.76 Å away) moves about 0.25 Å outwards. At a charge of 0, with one unpaired electron and 43% of the atoms' spin on one Al, its nearest Al (at first 1.76 Å away) moves about 0.05 Å inwards. At a charge of −1, its nearest Al (at first 1.76 Å away) moves about 0.35 Å inwards.", "These energies put the crystal 5 meV per atom above its competing phases of other formulas, which is within the functional's error, so it is taken as level with them, which narrows the chemical potentials' range or fixes them.", "At a charge of 0 the defect can capture a hole from the valence-band top, which frees 7.13 eV. The atoms then move, by 4.2 amu^½ Å in mass-weighted distance, and give 2.55 eV to phonons, so the emission peaks at 4.57 eV. Of that relaxation, 0.68 eV is the correction for the cell's size, mostly for the ions' polarisation beyond it. The motion and its forces are only those within the cell. By the forces that set off that motion, the phonons' mean energy is 53 meV, and so the Huang–Rhys factor is 49. That makes the band 0.86 eV wide at half its height in the cold, and 0.98 eV at 300 K. The two states' parabolas cross 2.0 eV up, which is the classical barrier to capture without light. Any error in HSE06's gap passes into these energies. Stiff modes rule the phonons' mean energy, so the Huang–Rhys factor is a lower bound. The hole is taken from its band's edge, though by this method it first traps itself in this crystal, by 1.73 eV, which would lower the zero-phonon line by as much. In our tests in GaN, this method's emission peaks were 0.15 to 0.9 eV too low.", "F₂ is taken as no richer than at 1000 K and 1 bar, and all else is at 0 K. With the Fermi level less than 5.27 eV above the valence-band top its energy is below zero, so it would form until it had pushed the Fermi level back.", "HSE06 often makes so wide a gap too narrow, by a few tenths of an eV or, in the widest, by over 2 eV, so levels may lie further from one edge or both than is given, and one just inside the true gap may be missed. The edges' error also passes into the formation energies of charged states, and of those with a shallow or localised carrier."]}, "run_times": {"this_property": ["Our DFT code, r²SCAN single point (14 atoms, 60 k-points): 7 s on 4 vCPUs (AMD EPYC).", "Our DFT code, HSE06 single point with band energies (14 atoms, 32 k-points, bands at 2 k-points): 44 s on 16 vCPUs (AMD EPYC).", "Our DFT code, r²SCAN single point with band energies (14 atoms, 100 k-points, bands at 4 k-points): 11 s on 4 vCPUs (AMD EPYC).", "Our DFT code, r²SCAN DFPT Γ-point phonons, permittivity and Born charges with their ground state (14 atoms, 60 k-points, further k-points of its own for the field's response): 19 s on 16 vCPUs (AMD EPYC).", "pydefect, finite-size charge corrections, 8 runs: 2 s each on 4 vCPUs, summing to 16 s.", "Its runs, timed or not, include those on the perfect crystal, and any on an element, but not those behind its hull of competing phases."]}}